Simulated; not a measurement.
{"formula": "Na2Li3CoO4", "space_group": "Pnnm", "property": "magnetic ground state among collinear orders", "method": {"name": "r²SCAN+U (U = 2.3 eV on Co)", "program": "dft", "known_error": "On oxides and halides with a U in our tests, it told rightly whether a magnet has a net moment or is an antiferromagnet in 158 of 184, missed measured ordered moments by 0.3 μB on average, and gave an order to 10 of 11 that really have none. Its competing phases and elements may have used one too. Put on one zero, their energies agreed within 0.13 meV per atom in nine of ten, but about one magnetic run in fifty ended in another state."}, "notes": ["The moments are spins alone, and a site's is that within a sphere whose radius is about 0.4 of its atom's shortest bond.", "A label such as O1 counts that element's sites, in the structure's order.", "In our tests on oxides, the gap in r²SCAN with a U missed measured ones by 0.5 eV on average, and was about as often too wide as too narrow."], "caution": "Some of these results are doubtful; see the notes after them.", "structure": {"cell": {"a": 7.913, "b": 8.1, "c": 6.524}, "sites": [["Na", "4e", 0, 0, 0.2423], ["Na", "4g", 0.2589, 0.2451, 0], ["Li", "4g", 0.2639, 0.9055, 0], ["Li", "8h", 0.0147, 0.3496, 0.2567], ["Co", "4g", 0.2239, 0.6143, 0], ["O", "4g", 0.0444, 0.774, 0], ["O", "4g", 0.4395, 0.7192, 0], ["O", "8h", 0.1962, 0.5141, 0.2499]], "relaxed_in": "r²SCAN+U (U = 2.3 eV on Co)", "starting_structure": "a calculated one from the Materials Project"}, "values": {"magnetic_order": "antiferromagnetic", "kind_of_order_is_decided_in_this_method": true, "net_moment_μB_per_formula_unit": 0.0, "site_moments_μB": {"Co": [2.78, -2.78], "O1": [0.2, -0.2], "O2": [0.18, -0.18], "O3": [0.21, -0.21]}, "list_of_orders": [{"order": "the ground state's order (spins opposed in all of the Co–Co pairs at 4.00 Å, all at 4.75 Å, none at 5.22 Å and all at 7.18 Å)", "energy_meV_per_magnetic_atom": -5.4}, {"order": "spins opposed in all of the Co–Co pairs at 4.00 Å, none at 4.75 Å, half at 5.22 Å and all at 7.18 Å", "energy_meV_per_magnetic_atom": -3.5}, {"order": "spins opposed in all of the Co–Co pairs at 4.00 Å, all at 4.75 Å, half at 5.22 Å and all at 7.18 Å", "energy_meV_per_magnetic_atom": -3.5}, {"order": "spins opposed in all of the Co–Co pairs at 4.00 Å, none at 4.75 Å, half at 5.22 Å and none at 7.18 Å", "energy_meV_per_magnetic_atom": -3.3}, {"order": "parallel spins", "energy_meV_per_magnetic_atom": 0}]}, "ground_state": {"method": "r²SCAN+U", "program": "dft", "energy_above_hull_meV_per_atom": 0}, "notes_on_the_results": {"notes": ["By their coarse meshes of k-points, the list's energies can be several meV off.", "Spins are opposed in all of the Co–Co pairs at 4.00 Å and in all at 4.75 Å. The spins form alternating (100) layers, 4.0 Å apart.", "This is the lowest state found from 16 collinear starts. The list's distances and energies, per Co, are from rougher runs with fewer k-points, on the structure relaxed from parallel spins. With the full k-points, and relaxed only where that promised a gain, this state lies 5.4 meV per Co below parallel spins. Relaxing this order promised next to no gain, so its structure is the one to which the parallel start relaxed. The list leaves out further states, from −3.2 up.", "The electrons with a U may settle in several states, and this is the lowest that a search found in this cell."]}}